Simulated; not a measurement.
{"formula": "Rb2HPO3", "space_group": "Pnma", "property": "spin–orbit splittings at the band edges", "method": {"name": "r²SCAN with spin–orbit coupling", "program": "dft", "known_error": "In our tests on 11 semiconductors with no atom heavier than tellurium, r²SCAN's split-off energies were typically 5% under the measured ones (in Carrier and Wei, arXiv:cond-mat/0403409), while its gaps are usually too narrow, and its spin splittings have had only one test against measurement (Sakano et al., arXiv:1205.3005)."}, "notes": ["The bands, and so the gap, were made self-consistent with spin–orbit coupling, with no atom moved.", "The crystal has an inversion, which with time reversal keeps every level twofold, so no band's spins are split.", "Coordinates of k are in the reciprocal axes of the conventional cell.", "The remaining notes are on the crystal's structure and ground state.", "The gap in r²SCAN is typically 20 to 30% too narrow, by our tests."], "values": {"r²SCAN_gap_without_the_coupling_eV": 5.75, "r²SCAN_gap_with_the_coupling_eV": 5.75, "valence_top_at": "Γ", "conduction_bottom_at": "near k = (0.33, 0, 0)", "valence_spin_splitting_meV": 0, "valence_spin_splitting_coefficient_α_eV_Å": 0, "conduction_spin_splitting_meV": 0, "conduction_spin_splitting_coefficient_α_eV_Å": 0}, "structure": {"cell": {"a": 7.779, "b": 6.161, "c": 10.543}, "sites": [["Rb", "4c", 0.0122, 0.25, 0.2248], ["Rb", "4c", 0.1634, 0.25, 0.5794], ["H", "4c", 0.0437, 0.25, 0.9414], ["P", "4c", 0.2261, 0.25, 0.9187], ["O", "4c", 0.3082, 0.25, 0.05], ["O", "8d", 0.2391, 0.5433, 0.3442]], "relaxed_in": "r²SCAN", "starting_structure": "a guess, made by putting other elements into another crystal's structure, and relaxing or resizing it with learned potentials"}, "ground_state": {"method": "r²SCAN", "program": "dft", "energy_above_hull_meV_per_atom": 0, "magnetic_order": "none"}, "notes_on_the_results": {"notes": ["Without the coupling, neither edge is a threefold level that lies clear of the other bands, so no split-off energy is given."]}, "run_times": {"this_property": ["r²SCAN+SOC single point with band energies (28 atoms, 24 k-points, with a search for the band edges over many further k-points): 26 s on 16 vCPUs (AMD EPYC)."]}}